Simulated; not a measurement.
{"formula": "Cd4SeS3", "space_group": "Pmn2_1", "property": "electronic permittivity and Born charges", "method": {"name": "HSE06 perturbation theory, with the ions held, on the structure from r²SCAN+rVV10", "program": "dft", "known_error": "In our tests of HSE06 on 19 crystals without moments, the electronic permittivity was typically 2% from the measured one, and at worst 35% too low."}, "notes": ["The indices and the reflectance, at normal incidence, hold well below the gap and above the vibrations, and the polarisability is by Clausius and Mossotti's relation. A single permittivity is a mean over directions, and the single index and the reflectance follow from the mean electronic permittivity. The principal indices are listed lowest first, and the birefringence is their spread.", "Tensors have x along a and y in the plane of a and b, and a Born tensor is that of the atom at its site's listed position, with a row for each direction of the field. An element's sites are numbered in the structure's order.", "The structure's stability wasn't tested in HSE06.", "The remaining notes are on the crystal's structure and ground state.", "The gap in r²SCAN+rVV10 is typically 20 to 30% too narrow, by our tests."], "caution": "Some of these results are doubtful; see the notes after them.", "values": {"electronic_permittivity": 5.31, "refractive_index": 2.3, "principal_refractive_indices": [2.298, 2.3, 2.317], "birefringence": 0.019, "reflectance_below_the_gap": 0.156, "electronic_polarisability_Å3_per_formula_unit": 29.1, "electronic_permittivity_tensor": [[5.28, 0, 0], [0, 5.29, 0], [0, 0, 5.37]], "born_charges_e": [{"site": "Cd1", "mean": 2.19, "tensor": [[2.14, 0, 0], [0, 2.12, 0], [0, 0, 2.3]]}, {"site": "Cd2", "mean": 2.17, "tensor": [[2.15, 0, 0], [0, 2.16, 0.01], [0, 0.02, 2.2]]}, {"site": "Cd3", "mean": 2.17, "tensor": [[2.15, 0.02, 0.02], [0.01, 2.16, 0], [0.02, 0.01, 2.21]]}, {"site": "Se", "mean": -2.0, "tensor": [[-1.96, 0, 0], [0, -1.97, 0.01], [0, 0.01, -2.08]]}, {"site": "S1", "mean": -2.23, "tensor": [[-2.2, 0, 0], [0, -2.2, -0.06], [0, 0.02, -2.28]]}, {"site": "S2", "mean": -2.23, "tensor": [[-2.21, -0.06, 0.04], [0.01, -2.2, 0.03], [-0.02, 0, -2.28]]}]}, "measured": ["Measured on CdSe0.25S0.75 (alloy, P63mc): refractive index 2.32 (film, transmission)."], "structure": {"cell": {"a": 8.371, "b": 7.25, "c": 6.812}, "sites": [["Cd", "2a", 0, 0.163, 0], ["Cd", "2a", 0, 0.8217, 0.4838], ["Cd", "4b", 0.2439, 0.6624, 0.9828], ["Se", "2a", 0, 0.1649, 0.6116], ["S", "2a", 0, 0.8295, 0.1113], ["S", "4b", 0.2491, 0.3342, 0.1104]], "relaxed_in": "r²SCAN+rVV10", "starting_structure": "a calculated one from the Alexandria database"}, "ground_state": {"method": "r²SCAN+rVV10", "program": "dft", "energy_above_hull_meV_per_atom": 2, "magnetic_order": "none"}, "notes_on_the_results": {"notes": ["Those differ slightly, which adds to the error of any difference between the runs, and can by itself fail a check.", "The field's k-mesh was a little too coarse. So HSE06's response is corrected by two thirds of the change that r²SCAN shows from that mesh to a converged one, since HSE06's electronic permittivity changed by about that share in our tests. Uncorrected, the mean electronic permittivity is 5.24.", "Where the gap without exact exchange is narrow or closed, as it is here, HSE06's electronic permittivity can be far off."]}, "run_times": {"this_property": ["HSE06 single point (16 atoms, 24 k-points): 42 s on 16 vCPUs (AMD EPYC).", "HSE06 DFPT permittivity and Born charges with their ground state (16 atoms, 24 k-points): 25 min on 32 vCPUs (AMD EPYC).", "r²SCAN DFPT permittivity and Born charges with their ground state (16 atoms, 24 k-points): 2.2 min on 16 vCPUs (AMD EPYC).", "r²SCAN DFPT permittivity and Born charges with their ground state (16 atoms, 72 k-points, further k-points of its own for the field's response): 4.4 min on 16 vCPUs (Intel Xeon).", "Together these used 15 vCPU-hours."]}}